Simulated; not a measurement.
{"formula": "WRhPdPt", "space_group": "P4mm", "property": "electric field gradients and quadrupole couplings", "method": {"name": "r²SCAN", "program": "our DFT code", "known_error": "These runs use's own PAW data, which differ from the ground state's."}, "notes": ["The gradients are for atoms at rest. Vzz is the tensor's principal value of largest size. A coupling is the size of eQVzz/h, for the isotope's tabulated quadrupole moment Q (Stone, IAEA, INDC(NDS)-0833, 2021).", "Spin–orbit coupling is left out, which can move the gradients at and beside W and Pt. In our tests it moved some heavy elements' by next to nothing, and Bi's in Bi₂Se₃ by over half.", "We haven't compared a gradient at W and Pt with measurement, so the known error doesn't cover it."], "caution": "Some of these results are doubtful; see the notes after them.", "structure": {"cell": {"a": 2.763, "c": 7.815}, "sites": [["W", "1a", 0, 0, 0], ["Rh", "1b", 0.5, 0.5, 0.2299], ["Pd", "1a", 0, 0, 0.4886], ["Pt", "1b", 0.5, 0.5, 0.7533]], "relaxed_in": "r²SCAN", "starting_structure": "a calculated one from the Alexandria database"}, "values": {"sites": {"W": {"Vzz_1e21_V_per_m2": 3.33, "asymmetry": 0.0}, "Rh": {"Vzz_1e21_V_per_m2": 3.62, "asymmetry": 0.0}, "Pd": {"Vzz_1e21_V_per_m2": 1.23, "asymmetry": 0.0, "isotope": "105Pd", "quadrupole_coupling_size_MHz": 19.6, "highest_NQR_line_MHz": 5.87}, "Pt": {"Vzz_1e21_V_per_m2": 3.33, "asymmetry": 0.0, "Vzz_axis": "along c"}}}, "ground_state": {"method": "r²SCAN", "program": "our DFT code", "energy_above_hull_meV_per_atom": 63, "magnetic_order": "none"}, "notes_on_the_results": {"notes": ["By Löwdin's projections in our DFT code, Pt's d orbitals hold 8.88 electrons, and dxy + dx²−y² − (dxz + dyz)/2 − dz² is +0.04, with z along the axis of Vzz. These counts move charge from anions to cations, so they compare only between sites with like neighbours, and to about 0.03 electron. A positive imbalance makes Vzz more positive, but uneven p orbitals, which aren't counted, often outweigh it.", "The gradient at Pd and Pt is what is left of large parts that cancel. In our repeats of gradients over 0.3 × 10²¹ V/m² that passed our other checks, our DFT code's and VASP's sizes differed by over a quarter at 3 of 36 sites of Pd.", "At W, Rh and Pd, a coarser mesh of k-points may change the gradient by up to a quarter, or by 0.04 × 10²¹ V/m² where it is small."]}, "run_times": {"this_property": ["Our DFT code, r²SCAN single point with electric field gradients (4 atoms, 16,000 k-points): 2.9 min on 4 vCPUs (Intel Xeon).", "Our DFT code, r²SCAN single point with electric field gradients on a coarser k-mesh as a check (4 atoms, 6,300 k-points): 96 s on 4 vCPUs (Intel Xeon).", "Our DFT code, r²SCAN single point (4 atoms, 3,468 k-points): 22 s on 4 vCPUs (AMD EPYC).", "Together these used 19 vCPU-minutes."]}}